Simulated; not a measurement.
{"formula": "CaMg(AsO4)F", "space_group": "C2/c", "property": "phonon spectrum", "method": {"name": "harmonic phonons by finite displacements in r²SCAN", "program": "The DFT code for the forces and phonopy 4.13 for the interpolation, with our own scripts for the force constants and sums", "known_error": "In our tests of r²SCAN on insulators without moments, the highest optical frequency at Γ, without any longitudinal shift, was typically 1.3% from the measured one (91 crystals) and the entropy at 298 K 1.2% (62), with nine in ten within about 6 and 4%, but one soft polar mode was 30% too low."}, "notes": ["The force constants are from frozen waves at 6 distinct wavevectors, on a superlattice that is at least 11 Å across.", "The LO–TO splitting is from Born charges and ε∞ found by perturbation theory with r²SCAN.", "The optical frequencies at Γ are without the shift of the longitudinal modes.", "The sums over the modes are given whether or not the crystal survives to each temperature, and leave out anharmonicity and thermal expansion.", "An instability between the calculated wavevectors could be missed, as could a weak one to a uniform strain.", "The Debye temperature is that of a Debye spectrum with the same mean frequency, and can lie far from the usual one, which rests on the sound waves.", "Wavevectors q are in the reciprocal axes of the conventional cell. After ≡ comes the shortest equivalent one.", "The remaining notes are on the crystal's structure and ground state.", "The gap in r²SCAN is typically 20 to 30% too narrow, by our tests."], "caution": "Some of these results are doubtful; see the notes after them.", "structure": {"cell": {"a": 6.698, "b": 8.944, "c": 7.066, "beta": 113.42}, "sites": [["Ca", "4e", 0, 0.3322, 0.25], ["Mg", "4a", 0, 0, 0], ["As", "4e", 0, 0.6787, 0.25], ["O", "8f", 0.1133, 0.2152, 0.6203], ["O", "8f", 0.179, 0.438, 0.9231], ["F", "4e", 0, 0.0818, 0.25]], "relaxed_in": "r²SCAN", "starting_structure": "a calculated one from the Materials Project"}, "values": {"has_imaginary_modes": false, "highest_frequency_cm-1": 893, "optical_frequencies_at_gamma_cm-1": [54, 97, 118, 120, 147, 152, 162, 185, 190, 216, 219, 232, 240, 243, 244, 260, 264, 282, 289, 293, 319, 329, 329, 337, 363, 388, 388, 402, 410, 435, 441, 447, 457, 462, 498, 521, 593, 799, 803, 807, 814, 837, 844, 853, 864], "highest_longitudinal_frequency_at_gamma_cm-1": 893, "frequencies_at_zone_boundary_cm-1": {"q = (1, 0, 0) ≡ (0, 1, 0)": [60, 83, 109, 116, 136, 141, 142, 143, 164, 184, 190, 210, 211, 216, 217, 236, 243, 245, 252, 253, 264, 289, 293, 316, 336, 344, 357, 365, 373, 389, 403, 435, 438, 444, 460, 470, 472, 491, 534, 593, 811, 824, 828, 830, 834, 841, 864, 883], "q = (1/2, 1/2, 0)": [60, 90, 94, 114, 123, 140, 142, 158, 165, 174, 178, 189, 193, 204, 210, 224, 231, 245, 263, 265, 274, 283, 295, 329, 334, 340, 352, 374, 379, 386, 412, 418, 422, 448, 470, 470, 474, 503, 540, 593, 799, 813, 831, 834, 838, 848, 852, 886], "q = (1/2, 1/2, 1/2)": [69, 95, 107, 120, 124, 130, 148, 168, 176, 182, 182, 185, 193, 198, 213, 213, 241, 259, 260, 277, 295, 297, 301, 319, 334, 336, 351, 376, 380, 388, 394, 396, 416, 432, 452, 464, 486, 490, 578, 585, 799, 813, 822, 834, 843, 845, 851, 890], "q = (0, 0, 1/2)": [71, 71, 78, 78, 118, 118, 142, 142, 176, 176, 197, 197, 204, 204, 228, 228, 230, 230, 269, 269, 303, 303, 316, 316, 332, 332, 364, 364, 378, 378, 407, 407, 431, 431, 460, 460, 469, 469, 587, 587, 800, 800, 812, 812, 848, 848, 880, 880], "q = (1, 0, 1/2) ≡ (0, 1, 1/2)": [98, 98, 121, 121, 138, 138, 159, 159, 170, 170, 189, 189, 200, 200, 226, 226, 242, 242, 265, 265, 303, 303, 312, 312, 324, 324, 363, 363, 389, 389, 407, 407, 428, 428, 450, 450, 477, 477, 577, 577, 816, 816, 832, 832, 841, 841, 869, 869]}, "dispersion_cm-1": {"(ζ, 0, 0)": {"ζ = 0": [0, 0, 0, 54, 98, 118, 120, 147, 152, 165, 185, 207, 216, 220, 237, 240, 243, 244, 260, 264, 282, 289, 293, 319, 329, 337, 363, 374, 388, 388, 410, 429, 435, 441, 457, 462, 498, 501, 521, 593, 803, 807, 814, 827, 844, 853, 864, 881], "ζ = 1/2*": [74, 79, 101, 105, 127, 135, 140, 161, 166, 172, 175, 189, 199, 200, 220, 223, 242, 252, 253, 263, 275, 299, 314, 315, 329, 338, 345, 360, 369, 393, 409, 413, 429, 440, 468, 472, 494, 500, 533, 593, 808, 815, 817, 833, 842, 846, 866, 875], "ζ = 1": [60, 83, 109, 116, 136, 141, 142, 143, 164, 184, 190, 210, 211, 216, 217, 236, 243, 245, 252, 253, 264, 289, 293, 316, 336, 344, 357, 365, 373, 389, 403, 435, 438, 444, 460, 470, 472, 491, 534, 593, 811, 824, 828, 830, 834, 841, 864, 883]}, "(0, ζ, 0)": {"ζ = 0": [0, 0, 0, 54, 97, 118, 120, 149, 152, 162, 185, 190, 216, 219, 232, 240, 243, 247, 260, 264, 282, 289, 310, 324, 329, 329, 363, 375, 388, 402, 409, 429, 435, 447, 457, 462, 477, 498, 544, 593, 799, 803, 814, 836, 837, 844, 864, 893], "ζ = 1/2*": [27, 67, 87, 89, 126, 131, 142, 146, 177, 179, 187, 191, 195, 198, 212, 226, 234, 237, 258, 266, 287, 294, 305, 318, 336, 348, 349, 378, 395, 397, 411, 420, 427, 447, 451, 464, 479, 496, 540, 593, 805, 809, 823, 831, 839, 852, 853, 890], "ζ = 1": [60, 83, 109, 116, 136, 141, 142, 143, 164, 184, 190, 210, 211, 216, 217, 236, 243, 245, 252, 253, 264, 289, 293, 316, 336, 344, 357, 365, 373, 389, 403, 435, 438, 444, 460, 470, 472, 491, 534, 593, 811, 824, 828, 830, 834, 841, 864, 883]}, "(0, 0, ζ)": {"ζ = 0": [0, 0, 0, 54, 118, 120, 133, 147, 152, 170, 185, 195, 216, 221, 237, 240, 243, 244, 260, 264, 289, 293, 297, 319, 329, 337, 352, 363, 388, 388, 410, 435, 440, 441, 457, 460, 462, 498, 521, 622, 799, 803, 807, 814, 844, 853, 864, 891], "ζ = 1/4*": [37, 48, 70, 73, 102, 125, 141, 142, 167, 175, 182, 196, 210, 217, 224, 236, 241, 243, 264, 265, 288, 300, 305, 321, 332, 340, 346, 366, 379, 392, 399, 430, 436, 438, 459, 459, 467, 473, 552, 613, 799, 802, 809, 813, 845, 851, 869, 888], "ζ = 1/2": [71, 71, 78, 78, 118, 118, 142, 142, 176, 176, 197, 197, 204, 204, 228, 228, 230, 230, 269, 269, 303, 303, 316, 316, 332, 332, 364, 364, 378, 378, 407, 407, 431, 431, 460, 460, 469, 469, 587, 587, 800, 800, 812, 812, 848, 848, 880, 880]}}, "density_of_states": {"bin_width_cm-1": 50, "percent_of_modes": [0, 5, 9, 11, 11, 8, 9, 8, 8, 8, 1, 3, 0, 0, 0, 0, 12, 4]}, "mean_frequency_cm-1": 381, "mean_frequency_by_element_cm-1": {"Ca": 195, "Mg": 344, "As": 336, "O": 460, "F": 331}, "debye_temperature_of_the_mean_frequency_K": 730, "widest_gap_cm-1": 173, "branch_groups": [{"branches": 38, "range_cm-1": [0, 503], "kinetic_energy_percent": {"O": 45, "Ca": 16, "F": 13, "Mg": 13, "As": 13}}, {"branches": 2, "range_cm-1": [521, 626], "kinetic_energy_percent": {"Mg": 47, "F": 45}}, {"branches": 8, "range_cm-1": [799, 893], "kinetic_energy_percent": {"O": 85, "As": 14}}], "zero_point_energy_meV_per_atom": 70.8, "vibrational_free_energy_meV_per_atom": {"50 K": 71, "100 K": 69, "200 K": 61, "298 K": 45, "600 K": -39, "1000 K": -205}, "vibrational_entropy_J_per_K_mol_atoms": {"50 K": 1.0, "100 K": 4.4, "200 K": 12.1, "298 K": 18.8, "600 K": 33.5, "1000 K": 45.6}, "isochoric_heat_capacity_J_per_K_mol_atoms": {"50 K": 2.5, "100 K": 7.6, "200 K": 14.8, "298 K": 18.6, "600 K": 22.8, "1000 K": 24.1}, "isochoric_specific_heat_at_298_K_J_per_g_K": 0.669, "mean_on_site_force_constant_N_per_m": {"Ca": 115, "Mg": 195, "As": 815, "O": 262, "F": 149}, "rms_displacement_along_one_axis_at_298_K_Å": null, "rms_displacement_along_one_axis_at_0_K_Å": null, "rms_displacement_by_axis_at_298_K_Å": null}, "ground_state": {"method": "r²SCAN", "program": "dft", "energy_above_hull_meV_per_atom": 0, "magnetic_order": "none"}, "notes_on_the_results": {"notes": ["No mode is imaginary at the wavevectors that were calculated. Between them the interpolation dips to 9i cm⁻¹ in a few modes, which is probably its own error. Calculated directly at q = (0, 1/4, 0), where it gave 8i, the lowest mode is 8 cm⁻¹.", "The zone's boundary is listed only where a wave doubles the cell. The softest mode there has 79% of its kinetic energy on Ca, 10% on As and 10% on O, and moves the atoms mostly along c. Ca moves furthest.", "The displacements are unsettled and may be far off, and the sums at 50 to 200 K are less sure than the rest, since they rest on the longest waves, which the interpolation makes too soft.", "The dispersion's lines are in the reciprocal axes of the conventional cell, and run from Γ up to the wave that doubles the primitive cell. A point with * is interpolated, which is least sure for the lowest branches, and can make a real mode imaginary. At ζ = 0 the longitudinal modes have their shift for that direction. Here the interpolation may well make the lowest modes too soft.", "The remaining notes are on the crystal's structure and ground state.", "The crystal's relaxation began in space group Cc with 16 atoms in the primitive cell, and ended within 0.03 Å of the higher symmetry of space group C2/c."]}, "run_times": {"this_property": ["r²SCAN single point, 32 runs (16 atoms): from 16 s to 27 s (both of those: 4×4×4 k-mesh) on 4 vCPUs (AMD EPYC), summing to 12 min.", "r²SCAN single point, 104 runs: from 10 s (32 atoms, 32 k-points) to 2.4 min (128 atoms, 12 k-points) on 16 vCPUs, summing to 39 min.", "r²SCAN DFPT permittivity and Born charges with their ground state (16 atoms, 48 k-points, further k-points of its own for the field's response): 13 s on 16 vCPUs (AMD EPYC).", "phonopy, phonon spectrum and thermal properties from given force constants (16 atoms): 14 s on 4 vCPUs (Intel Xeon).", "phonopy, phonon density of states from given force constants (16 atoms): 6 s on 4 vCPUs (Intel Xeon).", "phonopy, phonon dispersion from given force constants (16 atoms): 2 s on 4 vCPUs (Intel Xeon).", "Together these used 11 vCPU-hours."]}}